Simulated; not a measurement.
{"material": "amorphous Ge₂₃In₁₈S₅₉", "family": "infrared chalcogenide glasses", "design": {"base": "S", "second": "Ge", "second_percent": 23, "third": "In", "third_percent": 18, "fourth": null, "fourth_percent": 0}, "nominal_atomic_percent": {"Ge": 23.0, "In": 18.0, "S": 59.0}, "method": "One cell of this glass, which learned potentials quenched from the melt and DFT then relaxed. One cell's values scatter about the glass's. The melts were cooled under a load, which was chosen to bring six trial glasses near their measured densities. So fast a quench leaves more disorder than a real glass has, and the composition may really crystallise or unmix. VASP then calculated the cells in r²SCAN+rVV10 at one k-point, without spin. A cell counts as relaxed if no force is over 0.15 eV/Å. A learned potential proposes how the ions follow a strain or a field, and directions in which it slides are pinned. That can leave one cell's modulus a fifth too high. The moduli are Voigt's averages, an upper bound. Neighbours are counted within 0.4 Å of the sum of their covalent radii but not across four-membered rings, and their means are over the atoms. The mean bond length averages each kind of bond's median. The formation energy is from the elements' crystals and molecules, whose runs had their own cutoff and k-meshes, with no correction. The electrons' responses are plain r²SCAN's. The spectrum is of independent electrons on a finer mesh, with the empty bands raised by HSE06's shift. Tauc's line is fitted where α is 100,000 to 400,000 per cm. The index is at 1550 nm, from that spectrum alone. The index leaves out the defects' absorption, below the Tauc gap or under 0.25 eV in r²SCAN. A nearly gapless cell's index can be a fifth from the others'.", "check_against_measurements": {"summary": "Against measurements on chalcogenide films and glasses, this method's mean error, and its root-mean-square error in a change, were: density 3% low and 4% (32 cases, and 1 with no value); Young's modulus 14% low and 20% (32 cases); index 7% high and 11% (18 cases); dielectric constant κ 4% high and 24% (8 cases, and 2 with no value); Tauc gap 22% low and 29% (27 cases). Over amorphous materials of all sorts, they were 1% high and 2% for 50 bond lengths, and 1% high and 13% for 53 coordination numbers. Between like materials the Tauc gap did no better than predicting no change. There were too few cases to judge dielectric constant κ. No formation energy or thermal conductivity was compared.", "properties": {"density": {"bar": "met", "least_change_taken_as_resolved": "10%"}, "Young's modulus": {"bar": "missed, with an error in a change of 20%, against a bar of 13% and 44% for predicting no change", "least_change_taken_as_resolved": "22%"}, "refractive index": {"bar": "missed, with an error in a change of 11%, against a bar of 3.5% and 22% for predicting no change", "least_change_taken_as_resolved": "13%"}, "mean bond length": {"bar": "missed, with an error in a change of 2.7% among films, against a bar of 2% and 22% for predicting no change", "least_change_taken_as_resolved": "4%"}, "mean coordination number": {"bar": "missed, with an error in a change of 13% (15% among films), against a bar of 10% and 69% for predicting no change", "least_change_taken_as_resolved": "17%"}}, "failed": {"Tauc gap, between like materials": "an error in a change of 29%, against a bar of 9% and 24% for predicting no change"}}, "atoms_in_the_cell": {"Ge": 23, "In": 18, "S": 59}, "density_g_per_cm3": 3.831, "youngs_modulus_gpa": 29.671, "mean_coordination": 3.16, "mean_bond_length_angstrom": 2.429, "formation_energy_ev_per_atom": -0.392, "bulk_modulus_gpa": 29.392, "shear_modulus_gpa": 11.14, "failures": [], "structure_from_the_learned_potential": {"cubic_cell_side_angstrom": 13.348, "positions_angstrom": {"Ge": [[2.306, 10.356, 3.883], [12.97, 1.895, 7.145], [12.968, 8.483, 7.102], [13.318, 6.814, 1.647], [8.831, 9.875, 5.544], [2.373, 4.67, 13.272], [12.737, 12.284, 3.986], [6.686, 4.088, 4.491], [4.665, 11.71, 1.621], [8.469, 6.505, 4.494], [10.871, 12.323, 11.033], [11.753, 0.172, 0.892], [2.332, 8.917, 0.492], [0.23, 0.995, 11.513], [9.948, 5.82, 1.121], [5.582, 11.692, 8.314], [1.79, 11.597, 7.141], [11.775, 3.65, 10.074], [9.373, 4.212, 7.842], [6.86, 13.235, 4.49], [10.709, 6.882, 9.341], [3.505, 7.84, 7.132], [7.283, 1.782, 7.461]], "In": [[4.258, 8.863, 10.86], [7.022, 7.038, 8.301], [7.982, 8.871, 11.951], [5.311, 7.88, 4.901], [13.205, 9.833, 10.373], [6.099, 5.648, 0.615], [1.729, 6.158, 4.48], [3.468, 0.572, 4.761], [10.551, 1.904, 4.401], [3.492, 3.874, 6.506], [3.658, 1.077, 8.95], [8.303, 9.345, 2.107], [2.069, 4.074, 10.009], [0.592, 2.702, 3.194], [6.364, 12.443, 11.949], [7.611, 2.618, 1.45], [10.007, 11.5, 7.403], [4.248, 1.767, 0.239]], "S": [[10.162, 0.336, 12.686], [7.506, 4.716, 8.899], [6.719, 1.527, 12.771], [5.799, 7.803, 12.681], [10.325, 2.45, 8.893], [12.294, 10.565, 8.046], [9.687, 7.966, 0.451], [6.189, 10.35, 10.314], [0.188, 10.27, 4.61], [12.678, 13.178, 9.877], [4.604, 0.572, 2.506], [11.419, 11.791, 2.248], [2.182, 1.524, 6.816], [12.059, 5.362, 0.513], [3.123, 8.258, 3.65], [4.415, 4.235, 12.463], [1.381, 5.736, 11.617], [2.11, 9.851, 11.574], [8.417, 4.594, 13.306], [0.387, 13.074, 13.307], [4.541, 7.098, 9.129], [0.02, 4.042, 8.55], [2.179, 6.131, 1.563], [8.544, 1.038, 3.094], [3.232, 11.937, 8.972], [3.678, 11.383, 5.365], [0.023, 8.814, 0.786], [5.537, 3.817, 2.257], [6.959, 8.88, 6.564], [12.853, 7.5, 9.38], [6.783, 7.354, 2.815], [1.132, 0.268, 3.502], [7.994, 10.916, 0.014], [10.556, 5.343, 10.884], [8.035, 13.141, 6.519], [11.675, 2.139, 2.012], [4.205, 3.622, 8.902], [9.9, 8.445, 4.151], [11.455, 13.135, 5.608], [10.538, 6.033, 7.272], [1.794, 2.686, 0.766], [6.011, 0.321, 9.561], [5.395, 5.565, 5.862], [9.707, 5.071, 3.177], [2.672, 3.886, 4.074], [1.781, 9.276, 7.856], [12.507, 3.311, 5.251], [2.003, 6.074, 6.957], [2.29, 1.708, 10.995], [4.033, 12.563, 12.846], [12.835, 6.692, 3.79], [7.615, 10.927, 3.936], [2.323, 11.149, 1.819], [8.878, 3.155, 5.964], [5.475, 2.185, 5.688], [12.479, 2.86, 11.996], [11.399, 10.393, 11.934], [9.179, 12.325, 9.63], [8.983, 8.356, 9.62]]}}, "structure_relaxed_by_dft": {"cubic_cell_side_angstrom": 13.462, "positions_angstrom": {"Ge": [[2.393, 10.058, 3.657], [13.251, 2.023, 7.323], [13.221, 8.799, 7.304], [13.185, 6.742, 1.667], [8.967, 10.165, 5.453], [2.342, 4.528, 13.434], [13.138, 12.353, 4.075], [6.851, 4.251, 4.709], [4.749, 11.677, 1.426], [8.456, 6.751, 4.401], [10.638, 12.634, 11.456], [12.042, 0.14, 1.072], [2.193, 8.677, 0.403], [0.008, 1.098, 11.584], [9.828, 5.956, 1.009], [5.255, 11.776, 8.308], [1.872, 11.512, 7.265], [11.789, 3.813, 10.208], [9.507, 4.293, 7.766], [7.106, 0.035, 4.427], [10.68, 7.059, 9.394], [3.525, 7.789, 7.097], [7.38, 1.711, 7.62]], "In": [[4.286, 8.928, 10.883], [6.94, 7.005, 7.895], [7.897, 8.935, 11.916], [5.131, 8.259, 4.821], [13.308, 10.157, 10.556], [6.077, 5.729, 0.754], [1.416, 5.944, 4.62], [4.071, 13.451, 5.368], [10.956, 1.851, 4.502], [3.669, 3.926, 6.603], [3.444, 1.161, 8.98], [8.248, 9.496, 2.017], [2.026, 4.224, 10.029], [1.048, 2.402, 3.358], [6.699, 12.692, 12.006], [7.861, 2.762, 1.533], [10.014, 11.701, 7.918], [4.481, 1.675, 0.442]], "S": [[10.239, 0.41, 13.276], [7.6, 4.798, 8.749], [6.855, 1.646, 12.967], [5.742, 7.883, 12.766], [10.364, 2.614, 9.001], [13.091, 11.071, 8.192], [9.647, 8.067, 0.315], [6.14, 10.523, 10.372], [0.375, 10.268, 4.656], [12.254, 0.047, 10.056], [4.672, 0.279, 2.551], [11.837, 11.801, 2.328], [2.125, 1.75, 6.916], [11.906, 5.32, 0.531], [2.879, 7.865, 3.585], [4.454, 4.286, 12.751], [1.362, 5.711, 11.839], [2.103, 9.848, 11.734], [8.333, 4.726, 13.313], [0.379, 13.175, 13.279], [4.622, 7.177, 9.096], [13.369, 4.255, 8.686], [1.754, 5.747, 1.718], [8.922, 1.107, 3.067], [3.016, 12.109, 9.253], [4.24, 10.698, 4.668], [13.335, 8.706, 0.699], [5.749, 3.806, 2.451], [7.026, 9.017, 6.419], [12.796, 7.823, 9.532], [6.691, 7.533, 2.754], [1.562, 13.427, 3.642], [8.122, 10.953, 13.396], [10.599, 5.546, 10.98], [8.07, 13.191, 6.57], [12.177, 2.098, 2.182], [4.227, 3.7, 9.081], [9.862, 8.638, 3.881], [11.784, 13.177, 5.637], [10.655, 6.189, 7.32], [1.996, 2.466, 0.797], [5.834, 0.399, 9.261], [5.427, 5.817, 5.872], [9.541, 5.181, 3.045], [2.885, 3.973, 4.151], [1.989, 9.209, 8.052], [12.956, 3.279, 5.31], [1.987, 6.03, 7.076], [2.051, 1.817, 11.012], [4.265, 12.755, 12.765], [12.715, 6.763, 3.839], [7.636, 11.178, 3.843], [2.325, 10.886, 1.582], [9.214, 3.212, 5.861], [5.761, 2.425, 5.853], [12.418, 2.963, 12.161], [11.326, 10.587, 11.967], [8.731, 12.893, 10.37], [8.894, 8.417, 9.588]]}}, "run_times": ["melt and quench on a learned NEP in LAMMPS, and an anneal on PET-MAD-S 1.6, 6 runs (100 atoms): 1,319 to 1,863 s each on 4 vCPUs (AMD EPYC).", "r²SCAN+rVV10 relaxation in VASP, 6 runs (100 atoms): 439 to 2,518 s each on 16 vCPUs (AMD EPYC, Intel Xeon).", "r²SCAN response to a field in VASP, 4 runs (100 atoms): 1,555 to 2,574 s each on 16 vCPUs (AMD EPYC).", "r²SCAN+rVV10 force constants in VASP, 4 runs (100 atoms): 553 to 654 s each on 16 vCPUs (AMD EPYC).", "r²SCAN+rVV10 elastic constants in VASP, 6 runs (100 atoms): 804 to 1,106 s each on 16 vCPUs (AMD EPYC, Intel Xeon).", "HSE06 levels in VASP, 4 runs (100 atoms): 120 to 153 s each on 16 vCPUs (AMD EPYC).", "r²SCAN optical spectrum in VASP, 4 runs (100 atoms): 430 to 544 s each on 16 vCPUs (AMD EPYC)."]}